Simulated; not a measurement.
{"formula": "CoSi2", "space_group": "Cmce", "property": "vacancy", "of": {"defect": "Co vacancy", "charge": 0}, "method": {"name": "r²SCAN supercell, relaxed in a fixed cell", "program": "dft", "known_error": "In 25 pure metals the vacancy's energy was 0.3 eV from the measured one on average and up to 1.1 eV off; no alloy or metallic compound was checked, and of magnetic compounds only two oxides, whose O vacancies were 0.3 and 0.9 eV too high."}, "notes": ["It is in a supercell of 72 atoms that repeats every 10.3 Å.", "In the compound the chemical potential of Co is at most its element's, and wherever it is lower, the vacancy costs less by as much.", "The remaining notes are on the crystal's structure and ground state.", "r²SCAN puts the magnetic metals Cr, Fe and Co too low in energy beside many of their compounds, so one that has been made can seem unstable, most of all where that element is among its competing phases."], "structure": {"cell": {"a": 10.325, "b": 5.329, "c": 5.329}, "sites": [["Co", "8d", 0.1187, 0, 0], ["Si", "8e", 0.25, 0.2459, 0.25], ["Si", "8f", 0, 0.1594, 0.3405]], "relaxed_in": "r²SCAN", "starting_structure": "a calculated one from the Alexandria database"}, "values": {"formation_energy_with_its_atom_put_in_its_element_eV": 2.13, "the_same_with_no_atom_moved_eV": 2.33, "element_as": "ferromagnetic fcc Co (space group Fm-3m, lower in r²SCAN than its usual form)", "change_of_net_moment_muB": 0.0}, "ground_state": {"method": "r²SCAN", "program": "dft", "energy_above_hull_meV_per_atom": 61, "magnetic_order": "none"}, "notes_on_the_results": {"notes": ["Relaxing moves the nearest atoms: 8 Si by under 0.01 Å on average; 1 Co by 0.07 Å inwards.", "A learned potential (PET-OMat) gave DFT its first guess, and found no other low minimum by pushing the atoms around this vacancy.", "The remaining notes are on the crystal's structure and ground state.", "The crystal lies 61 meV per atom above another structure of this formula, a measured one (COD 1008148) in space group Fm-3m."]}, "run_times": {"this_property": ["The learned potential PET-OMat, relaxations of a supercell with a vacancy (71 atoms, 1 defect position): 41 s on 16 vCPUs (AMD EPYC).", "r²SCAN relaxation in a fixed cell, 2 runs (16 k-points): 29 s (72 atoms, 4 steps) and 33 s (71 atoms, 5 steps) on 16 vCPUs (AMD EPYC).", "r²SCAN single point, 5 runs: from 29 s (71 atoms, 16 k-points) to 3.2 min (71 atoms, 180 k-points) on 16 vCPUs (AMD EPYC), summing to 5.9 min.", "r²SCAN single point (12 atoms, 96 k-points): 7 s on 4 vCPUs (AMD EPYC).", "Together these used 2.0 vCPU-hours.", "Its runs, timed or not, include those on the perfect crystal, but not any shared ones behind its element's energy."]}}